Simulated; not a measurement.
{"formula": "Ca2Ni3Cu4", "space_group": "Fmmm", "property": "plasma frequency and Fermi velocity", "method": {"name": "r²SCAN", "program": "The DFT code and BoltzTraP2 26.3.1", "known_error": "In our tests on 28 metals, its plasma frequencies missed the measured ones by 13% in the median and were mostly too high, most of all in the magnets Fe and FeSn, at 1.7 and 2.6 times the measured."}, "notes": ["BoltzTraP2 interpolated the bands from 818 irreducible k-points. The sums over the Fermi surface are at 300 K, without spin–orbit coupling. The plasma frequency is Drude's, unscreened. All electrons are taken to have one mean free path λ, which isn't calculated. Correlations that make electrons heavier are left out."], "values": {"plasma_frequency_eV": 3.78, "rms_fermi_velocity_1e5_m_per_s": 4.23, "resistivity_times_mean_free_path_1e-16_ohm_m2": 15.2, "lowest_plasma_frequency_eV": 3.68, "highest_plasma_frequency_eV": 3.94, "resistivity_times_mean_free_path_along_best_axis_1e-16_ohm_m2": 13.5, "resistivity_times_mean_free_path_along_worst_axis_1e-16_ohm_m2": 19.1}, "structure": {"cell": {"a": 4.814, "b": 8.794, "c": 12.431}, "sites": [["Ca", "8i", 0, 0, 0.3683], ["Ni", "4a", 0, 0, 0], ["Ni", "8e", 0.25, 0.25, 0], ["Cu", "16m", 0, 0.181, 0.1647]], "relaxed_in": "r²SCAN", "starting_structure": "a calculated one from the Alexandria database"}, "ground_state": {"method": "r²SCAN", "program": "dft", "energy_above_hull_meV_per_atom": 44, "magnetic_order": "none"}, "notes_on_the_results": {"notes": ["The plasma frequency is 3.94 eV along a, 3.73 along b and 3.68 along c, with a root mean square of 3.78. On their own k-mesh, these sums have 0.45 states per eV and atom at the Fermi level.", "The resistivity times λ is 13.5 × 10⁻¹⁶ Ω m² along a, 14.1 along b and 19.1 along c, with a harmonic mean of 15.2."]}, "run_times": {"this_property": ["r²SCAN single point with band energies (9 atoms, 375 k-points, bands at 120 k-points): 24 s on 4 vCPUs (AMD EPYC).", "r²SCAN single point with band energies, 4 runs (9 atoms, 375 k-points): from 14 s (bands at 280 k-points) to 16 s (bands at 320 k-points) on 16 vCPUs (AMD EPYC), summing to 59 s.", "BoltzTraP2, band interpolation and Boltzmann transport, 3 runs (9 atoms, 6 bands): from 3 s (120 irreducible k-points) to 7 s (818 irreducible k-points) on 4 vCPUs (AMD EPYC), summing to 17 s.", "Together these used 18 vCPU-minutes."]}}